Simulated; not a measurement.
{"material": "amorphous SiO₂/largely crystalline HfO₂ with an oxide layer of 75% Ga and 25% Te", "family": "dipole layers between amorphous silica and largely crystalline hafnia", "design": {"dopant": "Te", "codopant": "Ga", "share": 75}, "added_cations_1e14_per_cm2": {"Ga": 5.44, "Te": 1.81}, "method": "Learned potentials made this structure. NEP89 quenched the two films, and PET-MAD relaxed them, and then, with every mass set to 25 u, melted the middle of the stack at 5000 K, held it at 3200 K for 4.5 ps, cooled it to 1400 K in 9 ps and then to 100 K, and relaxed it. r²SCAN at 500 eV (PAW, Γ point, dipole correction) then relaxed it for up to 12 steps, towards 0.12 eV/Å. Atoms tagged 0 stayed where the potentials put them, and those tagged 2 moved as one body. The undoped stacks' and crystalline oxides' values were calculated beforehand in the DFT code, with the same PAW files. A threshold shift is the vacuum step of a blank, which is the same stack with a layer of HfO₂, less this stack's.", "check_against_measurements": "This method missed its check: for six elements, differences between mean shifts were 0.32 V off, where 0.25 was allowed and predicting no change gives 0.44. That supports a large change's direction, and not its size. The other quantities are unchecked. No measured shift was compared for Ga. No measured shift was compared for Te.", "limits": "There is no silicon channel, gate metal or fixed charge, and the layer was put at the interface by hand. The potentials have no explicit long-range electrostatics. PET-MAD's energies favour large dipoles more than r²SCAN's do, so it probably exaggerates differences between layers. The slab's free faces can set its gap. The melt's height is fixed by an assumed volume for each oxide, which the added thickness mostly repeats.", "note": "This is one small glass. Its step scatters from glass to glass by 0.6 to 1.2 V, depending on the layer, so only the mean of many is a prediction. A state's shares are as the DFT code divides it among the atoms, and another division would give other shares.", "zero_of_the_shifts": "The blank only adds HfO₂ to HfO₂, which should shift nothing, yet its vacuum step lies 0.26 ± 0.05 V from that of the stack with no layer, for an unknown cause. So the zero of these shifts is unsure by about that much, and those from the blank were mostly more negative than the measured ones. This layer's mean shift is negative from the blank and positive from the stack with no layer, so the calculation doesn't show which way it moves a threshold.", "threshold_shift_of_all_cells_V": {"mean": -0.071, "standard_error": 0.067, "cells": 128, "mean_from_the_stack_with_no_layer": 0.193}, "r2SCAN": {"vacuum_step_hafnia_less_silica_eV": -1.644, "slab_gap_eV": 3.881, "highest_filled_state_shares": {"Si": 0.03, "O": 0.95, "Hf": 0.0, "Ga": 0.03, "Te": 0.0}, "lowest_empty_state_shares": {"Si": 0.03, "O": 0.48, "Hf": 0.04, "Ga": 0.06, "Te": 0.39}, "threshold_shift_V": 0.793, "largest_force_left_eV_per_angstrom": 0.109, "dopants": {"Ga": {"effective_coordination_number": 4.1, "oxygen_bond_angstrom": 1.879, "share_of_its_oxygens_on_Si": 0.41, "share_of_its_oxygens_on_Hf": 0.55}, "Te": {"effective_coordination_number": 2.99, "oxygen_bond_angstrom": 1.872, "share_of_its_oxygens_on_Si": 0.5, "share_of_its_oxygens_on_Hf": 0.17}}, "Si_O_Si_bridges": 39, "oxygens_on_one_Si": 18, "O_O_bonds": 0}, "structure_from_the_learned_potentials": {"cell_angstrom": [10.5, 10.5, 29.0], "elements": "Si O Si O O O O O O Si O O O O Si Si O Si O Si O O O O Si O Si Si O O Si O O Si Si Si O O O Si O Si O O O Si Si Si Si O O O O O O O O O O O Si Si O O Si O O Si O O O O O O O Hf Hf O O Hf O O O Hf O O Hf O Hf O O Hf O Hf O O Hf Hf O O Hf O O Hf O O O O Hf Hf Hf O O O O O Hf O Hf O O O O O O O O Hf Hf O O O Hf Hf Hf O O O O O O Hf Hf O Ga Ga Ga O O O O Ga O O O O O Te Te Ga O O O Ga O", "tags": "000101000011010100011110011110011111011001010010000110010001110111100011112121111121212121212111112212112121222211122122222112111221221212221222111111111111111111111", "positions_angstrom": [[9.522, 5.212, 6.519], [1.116, 10.161, 7.73], [8.882, 2.516, 6.512], [9.89, 6.511, 14.239], [2.77, 6.05, 5.687], [8.934, 1.221, 10.471], [8.828, 3.955, 5.736], [6.67, 3.954, 9.085], [2.35, 8.626, 5.805], [1.227, 9.735, 6.14], [1.24, 7.555, 10.025], [3.449, 2.671, 15.899], [7.623, 1.512, 6.245], [4.381, 8.472, 10.005], [9.323, 7.994, 6.459], [3.344, 4.523, 9.283], [2.025, 3.406, 5.424], [4.542, 7.228, 8.97], [2.175, 1.933, 7.475], [3.574, 9.722, 10.649], [7.096, 10.128, 10.878], [0.675, 1.83, 9.514], [2.14, 2.525, 13.553], [5.944, 7.46, 8.151], [6.15, 8.318, 6.771], [4.619, 0.172, 11.438], [10.255, 8.357, 16.855], [10.177, 7.751, 9.584], [2.754, 0.189, 9.618], [8.635, 5.38, 7.887], [1.447, 2.0, 6.018], [9.616, 6.424, 10.382], [6.227, 2.133, 10.993], [6.288, 1.302, 14.897], [0.802, 3.347, 13.198], [10.001, 2.431, 10.452], [1.71, 0.561, 5.297], [4.217, 3.181, 9.61], [8.282, 8.53, 13.487], [3.375, 7.465, 6.255], [9.518, 6.581, 5.677], [6.11, 0.665, 11.709], [7.717, 8.217, 6.351], [4.345, 5.782, 9.633], [3.365, 7.484, 7.881], [2.111, 4.739, 6.401], [2.089, 9.05, 13.32], [8.258, 4.146, 8.862], [6.875, 0.624, 7.412], [3.033, 4.495, 7.696], [9.944, 7.774, 7.965], [6.454, 0.696, 13.315], [1.123, 4.953, 12.798], [5.924, 9.937, 6.864], [8.842, 2.826, 8.11], [9.43, 9.135, 10.138], [4.935, 7.755, 5.8], [0.576, 4.932, 6.899], [10.242, 9.147, 5.771], [2.68, 9.127, 11.845], [8.368, 10.335, 9.866], [5.748, 2.682, 9.536], [5.98, 1.523, 8.404], [3.248, 1.283, 18.092], [8.609, 7.348, 14.616], [9.234, 3.861, 10.178], [10.346, 3.292, 14.531], [1.67, 0.915, 8.627], [10.326, 1.927, 6.141], [8.086, 10.448, 8.257], [1.995, 4.594, 10.158], [7.313, 6.46, 14.845], [10.405, 7.07, 17.853], [1.164, 8.815, 16.279], [1.387, 4.679, 23.698], [2.943, 7.722, 16.195], [8.393, 6.124, 22.168], [1.297, 3.722, 19.671], [8.954, 8.254, 15.947], [10.171, 7.968, 19.7], [5.095, 5.017, 16.415], [1.247, 1.171, 19.779], [6.636, 2.289, 21.692], [10.033, 2.736, 19.541], [1.381, 2.236, 23.636], [2.354, 7.583, 14.042], [3.136, 3.532, 23.275], [1.289, 6.418, 20.009], [6.637, 3.539, 23.279], [7.794, 1.503, 15.47], [4.89, 9.93, 23.695], [1.625, 0.054, 18.046], [10.134, 7.531, 21.677], [3.229, 7.952, 19.576], [9.517, 1.706, 17.802], [3.27, 9.321, 17.686], [1.37, 5.308, 18.27], [5.025, 0.096, 18.061], [6.64, 10.258, 21.882], [8.393, 9.936, 23.693], [8.235, 0.105, 18.457], [3.14, 5.003, 21.883], [4.838, 7.754, 15.911], [6.688, 7.878, 19.468], [10.137, 10.258, 21.871], [8.404, 1.184, 20.094], [3.135, 2.282, 21.687], [8.364, 3.709, 20.028], [4.891, 0.873, 22.173], [10.14, 8.785, 23.261], [1.388, 0.87, 22.16], [10.129, 2.285, 21.681], [8.408, 9.018, 19.836], [6.722, 9.356, 17.97], [2.902, 6.798, 17.998], [8.389, 2.243, 23.644], [4.891, 6.121, 22.171], [5.335, 0.524, 15.93], [3.142, 8.784, 23.265], [6.651, 7.537, 21.686], [3.144, 7.53, 21.682], [3.142, 10.254, 21.874], [4.884, 4.682, 23.703], [9.951, 0.246, 14.585], [1.144, 1.192, 16.341], [1.39, 7.488, 23.63], [4.924, 1.133, 19.996], [3.091, 2.635, 19.579], [6.569, 2.662, 19.676], [8.4, 7.493, 23.643], [6.64, 5.009, 21.889], [6.663, 1.394, 18.122], [8.388, 0.877, 22.166], [1.39, 6.116, 22.164], [9.721, 1.86, 15.753], [4.883, 2.239, 23.649], [6.606, 4.251, 18.36], [4.896, 7.489, 23.641], [8.39, 4.687, 23.7], [10.139, 5.003, 21.879], [4.93, 6.442, 19.833], [6.646, 8.786, 23.271], [10.136, 3.533, 23.271], [1.391, 9.93, 23.686], [8.228, 5.146, 18.694], [6.186, 6.62, 16.235], [4.872, 4.962, 18.613], [1.859, 5.85, 15.953], [3.161, 4.261, 18.233], [10.01, 9.588, 17.938], [5.802, 2.871, 14.54], [2.418, 1.376, 14.978], [4.809, 3.656, 20.014], [4.922, 9.003, 19.618], [2.653, 10.178, 14.317], [8.474, 6.488, 19.997], [1.455, 9.007, 19.574], [4.342, 4.0, 14.973], [9.392, 9.972, 12.984], [1.119, 6.117, 14.289], [7.076, 6.686, 17.855], [0.467, 8.944, 12.995], [0.057, 2.616, 11.959], [0.85, 5.845, 10.763], [9.928, 4.47, 18.12]]}, "structure_after_r2SCAN": {"cell_angstrom": [10.5, 10.5, 29.0], "elements": "Si O Si O O O O O O Si O O O O Si Si O Si O Si O O O O Si O Si Si O O Si O O Si Si Si O O O Si O Si O O O Si Si Si Si O O O O O O O O O O O Si Si O O Si O O Si O O O O O O O Hf Hf O O Hf O O O Hf O O Hf O Hf O O Hf O Hf O O Hf Hf O O Hf O O Hf O O O O Hf Hf Hf O O O O O Hf O Hf O O O O O O O O Hf Hf O O O Hf Hf Hf O O O O O O Hf Hf O Ga Ga Ga O O O O Ga O O O O O Te Te Ga O O O Ga O", "tags": "000101000011010100011110011110011111011001010010000110010001110111100011112121111121212121212111112212112121222211122122222112111221221212221222111111111111111111111", "positions_angstrom": [[9.522, 5.212, 6.519], [1.116, 10.161, 7.73], [8.882, 2.516, 6.512], [9.708, 6.534, 13.911], [2.77, 6.05, 5.687], [8.88, 1.246, 10.425], [8.828, 3.955, 5.736], [6.67, 3.954, 9.085], [2.35, 8.626, 5.805], [1.227, 9.735, 6.14], [1.217, 7.521, 10.023], [3.367, 2.835, 15.696], [7.623, 1.512, 6.245], [4.377, 8.47, 10.009], [9.323, 7.994, 6.459], [3.328, 4.524, 9.279], [2.025, 3.406, 5.424], [4.542, 7.228, 8.97], [2.175, 1.933, 7.475], [3.568, 9.742, 10.598], [7.068, 10.121, 10.823], [0.658, 1.794, 9.512], [2.151, 2.652, 13.38], [5.944, 7.46, 8.151], [6.15, 8.318, 6.771], [4.601, 0.156, 11.438], [10.082, 8.458, 16.557], [10.161, 7.752, 9.584], [2.822, 0.233, 9.548], [8.635, 5.38, 7.887], [1.447, 2.0, 6.018], [9.567, 6.438, 10.362], [6.201, 2.139, 10.965], [6.186, 1.467, 14.719], [0.779, 3.428, 13.054], [9.972, 2.425, 10.407], [1.71, 0.561, 5.297], [4.206, 3.188, 9.601], [8.165, 8.603, 13.195], [3.375, 7.465, 6.255], [9.518, 6.581, 5.677], [6.092, 0.666, 11.646], [7.717, 8.217, 6.351], [4.327, 5.786, 9.637], [3.365, 7.484, 7.881], [2.111, 4.739, 6.401], [1.958, 9.16, 13.184], [8.258, 4.146, 8.862], [6.875, 0.624, 7.412], [3.033, 4.495, 7.696], [9.944, 7.774, 7.965], [6.486, 0.728, 13.23], [1.041, 5.026, 12.606], [5.924, 9.937, 6.864], [8.842, 2.826, 8.11], [9.44, 9.156, 10.13], [4.935, 7.755, 5.8], [0.576, 4.932, 6.899], [10.242, 9.147, 5.771], [2.54, 9.237, 11.712], [8.363, 10.331, 9.847], [5.733, 2.693, 9.513], [5.98, 1.523, 8.404], [3.064, 1.4, 17.818], [8.445, 7.4, 14.301], [9.242, 3.873, 10.167], [10.344, 3.441, 14.388], [1.67, 0.915, 8.627], [10.326, 1.927, 6.141], [8.086, 10.448, 8.257], [1.957, 4.572, 10.111], [7.126, 6.544, 14.527], [10.239, 7.177, 17.562], [0.995, 8.917, 16.003], [1.2, 4.816, 23.395], [2.795, 7.855, 15.949], [8.205, 6.26, 21.864], [1.117, 3.853, 19.364], [8.8, 8.294, 15.635], [9.988, 8.088, 19.4], [4.921, 5.163, 16.082], [1.081, 1.306, 19.52], [6.448, 2.425, 21.389], [9.854, 2.878, 19.272], [1.193, 2.372, 23.332], [2.203, 7.661, 13.842], [2.949, 3.668, 22.971], [1.098, 6.552, 19.71], [6.45, 3.675, 22.975], [7.649, 1.788, 15.339], [4.703, 10.066, 23.391], [1.438, 0.181, 17.789], [9.947, 7.668, 21.374], [3.046, 8.093, 19.293], [9.419, 1.779, 17.575], [3.085, 9.448, 17.415], [1.191, 5.436, 17.956], [4.849, 0.222, 17.795], [6.453, 10.395, 21.578], [8.206, 10.072, 23.389], [8.059, 0.22, 18.181], [2.953, 5.139, 21.579], [4.69, 7.917, 15.668], [6.509, 8.0, 19.165], [9.95, 10.394, 21.568], [8.221, 1.32, 19.804], [2.948, 2.418, 21.383], [8.177, 3.855, 19.717], [4.703, 1.009, 21.869], [9.953, 8.921, 22.957], [1.201, 1.006, 21.856], [9.942, 2.422, 21.377], [8.222, 9.146, 19.553], [6.543, 9.473, 17.68], [2.741, 6.922, 17.733], [8.201, 2.38, 23.341], [4.703, 6.257, 21.868], [5.182, 0.684, 15.696], [2.954, 8.92, 22.961], [6.463, 7.673, 21.382], [2.957, 7.666, 21.379], [2.955, 10.391, 21.571], [4.697, 4.818, 23.399], [9.669, 0.31, 14.544], [1.024, 1.319, 16.081], [1.202, 7.624, 23.327], [4.743, 1.271, 19.702], [2.912, 2.772, 19.284], [6.39, 2.798, 19.379], [8.213, 7.629, 23.34], [6.452, 5.145, 21.586], [6.493, 1.512, 17.855], [8.201, 1.013, 21.863], [1.202, 6.252, 21.86], [9.604, 2.028, 15.569], [4.696, 2.375, 23.345], [6.412, 4.376, 18.049], [4.708, 7.625, 23.338], [8.202, 4.823, 23.396], [9.952, 5.139, 21.575], [4.76, 6.572, 19.531], [6.458, 8.922, 22.967], [9.948, 3.669, 22.967], [1.204, 10.066, 23.382], [8.042, 5.275, 18.363], [6.021, 6.751, 15.926], [4.69, 5.09, 18.322], [1.669, 5.953, 15.741], [2.989, 4.398, 17.948], [9.812, 9.678, 17.636], [5.635, 2.97, 14.22], [2.384, 1.488, 14.812], [4.631, 3.789, 19.73], [4.747, 9.13, 19.338], [2.562, 10.26, 14.19], [8.292, 6.608, 19.688], [1.264, 9.14, 19.29], [4.198, 4.116, 14.665], [9.251, 10.104, 12.879], [0.941, 6.214, 14.089], [6.923, 6.813, 17.544], [0.336, 9.112, 12.924], [0.018, 2.575, 11.917], [0.795, 5.815, 10.732], [9.74, 4.57, 17.79]]}, "run_times": ["melt and quench of 2 cells with the learned potential PET-MAD, 64 runs (165 atoms): 2,039 to 6,008 s each on 4 vCPUs (AMD EPYC, Intel Xeon).", "r²SCAN relaxation, 128 runs (165 atoms): 120 to 684 s each on 16 vCPUs (AMD EPYC, Intel Xeon).", "HSE06 single point, 4 runs (165 atoms): 611 to 783 s each on 16 vCPUs (AMD EPYC)."]}